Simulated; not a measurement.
{"formula": "Ba2SiO4", "space_group": "Pnma", "property": "an insulator's quasiparticle gap, with spin–orbit coupling", "method": {"name": "G₀W₀ with spin–orbit coupling, starting from the crystal as relaxed in r²SCAN", "program": "dft", "run_in": "G₀W₀ with spin–orbit coupling", "as_run": ["G₀W₀ from r²SCAN, by the DFT code, on the structure that r²SCAN relaxed in the DFT code, with the screening's full dependence on frequency and without phonons. Each band edge is then moved as spin–orbit coupling moves it in r²SCAN."], "by_quantity": ["band gap, least direct gap: G₀W₀ from r²SCAN, plus r²SCAN's shift by spin–orbit coupling"], "in_general": "One step of many-body perturbation theory corrects the band edges, usually r²SCAN's. With elements beyond Ni, each then moves as spin–orbit coupling moves it in r²SCAN. Excitons and phonons are left out. On 23 heavy-atom crystals it missed measured gaps by 0.2 eV on average and 0.9 at worst, mostly too wide. Beyond those, CsF's was 0.8 too narrow. Copper's filled d levels make gaps about 1 eV too narrow, probably partly because our basis is incomplete. The DFT code calculates the quasiparticle levels, and r²SCAN's with and without the coupling. Our own scripts extrapolate the first in plane waves and k-points, interpolate them onto the crystal's denser bands, and add the coupling's effect.", "caveats": ["No parameter was fitted to measurement, but r²SCAN is G₀W₀'s usual start here because it came nearest to measured gaps in tests, which may have included this crystal."]}, "notes": ["G₀W₀ from r²SCAN, by the DFT code, on the structure that r²SCAN relaxed in the DFT code, with the screening's full dependence on frequency and without phonons. Each band edge is then moved as spin–orbit coupling moves it in r²SCAN."], "values": {"band_gap_by_G₀W₀_plus_r²SCAN's_shift_by_spin–orbit_coupling_in_eV": 7.47, "least_direct_gap_by_G₀W₀_plus_r²SCAN's_shift_by_spin–orbit_coupling_in_eV": 7.47, "excess_of_the_least_direct_gap_over_the_band_gap_by_G₀W₀_plus_r²SCAN's_shift_by_spin–orbit_coupling_in_eV": 0}, "structure": {"cell": {"a": 7.521, "b": 5.802, "c": 10.257}, "sites": [["Ba", "4c", 0.0086, 0.25, 0.1943], ["Ba", "4c", 0.3389, 0.25, 0.9155], ["Si", "4c", 0.272, 0.25, 0.5794], ["O", "4c", 0.194, 0.25, 0.4291], ["O", "4c", 0.4886, 0.25, 0.584], ["O", "8d", 0.1929, 0.0189, 0.6499]], "relaxed_in": "r²SCAN", "starting_structure": "a calculated one from the Materials Project"}, "notes_on_the_results": {"notes": ["Band gap in G₀W₀, with spin–orbit coupling: 7.47 eV, direct, at Γ. Other k-points, in another valley or along a flat band, lie so near an edge in energy that whether the gap is direct is too close to tell. Taken at face value, the valence band is 0.04 eV lower at the zone-boundary point k = (0, 0.5, 0.5) than at Γ. Here k is in the reciprocal axes of the conventional cell. Without the coupling the band gap is 7.47 eV. The steps and the error that follow are of that gap.", "In r²SCAN, G₀W₀'s two edge states lie 5.40 eV apart. With bare exact exchange in place of r²SCAN's exchange and correlation they would lie 15.0 eV apart, so screening takes back 7.5 eV. The quasiparticles' weights Z are 0.78 at the top and 0.85 at the bottom.", "Convergence: 16 k-points, with the screening and the empty bands cut off at 100 eV, give an unconverged 6.87 eV. Extrapolating the mesh, from 8 and 16 points, changes that by 0.00 eV. Extrapolating the basis, by runs with harder PAW files and cutoffs of up to 260 eV on a coarser mesh, and by a remainder that is fitted to higher cutoffs in small cells, changes it by +0.60 eV. The numerical error is about ±0.11 eV, mostly from the basis."], "on_the_method": {"caveats": ["The numerical error is about ±0.11 eV, mostly from the basis."], "uncertainty_of_the_calculation": {"band gap": "0.11 eV"}}}, "run_times": {"this_calculation": ["G₀W₀@r²SCAN quasiparticle energies with their ground state, 4 runs (28 atoms): from 71 s (2 k-points, 1,190 bands, 105 eV screening cutoff) to 11 min (16 k-points, 1,112 bands, 100 eV screening cutoff) on 16 vCPUs, summing to 27 min.", "G₀W₀@r²SCAN quasiparticle energies with their ground state (28 atoms, 2 k-points, 1,112 bands, 100 eV screening cutoff): 3.6 min on 4 vCPUs (Intel Xeon).", "G₀W₀@r²SCAN quasiparticle energies with their ground state (28 atoms, 2 k-points, 4,357 bands, 260 eV screening cutoff): 13 min on 60 vCPUs (AMD EPYC).", "r²SCAN single point with band energies (28 atoms, 24 k-points, bands at 2 k-points): 43 s on 4 vCPUs (Intel Xeon).", "r²SCAN+SOC single point with band energies (28 atoms, 24 k-points, with a search for the band edges over many further k-points): 17 min on 16 vCPUs (Intel Xeon).", "Together these used 24 vCPU-hours."]}}